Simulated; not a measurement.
{"formula": "Gd2Ta2O7Cl2", "space_group": "C2/m", "property": "band gap", "method": {"name": "HSE06, without phonons or spin–orbit coupling, but for the values that name the coupling", "program": "dft", "known_error": "In our tests on 35 oxides of early transition metals to which it gave over 4 eV, HSE06's gap was always wider than the measured one, mostly an edge of absorption, by 1.0 eV on average."}, "notes": ["Whether the gap is direct is judged in the zone of the magnetic cell, which is twice as large as the crystal's primitive cell and folds its bands.", "That is with the moments along c, and is only an estimate, since a magnet's band edges may be other states in the two methods.", "The remaining notes are on the crystal's structure and ground state.", "r²SCAN can choose the wrong magnetic order, or give one to a crystal that really has none."], "values": {"band_gap_eV": 4.64, "gap_type": "indirect", "least_direct_gap_eV": 4.7, "band_gap_with_spin_orbit_eV": 4.6}, "structure": {"cell": {"a": 15.288, "b": 3.891, "c": 6.842, "beta": 113.97}, "sites": [["Gd", "4i", 0.3056, 0, 0.3374], ["Ta", "4i", 0.0349, 0, 0.3007], ["O", "2a", 0, 0, 0], ["O", "4i", 0.0822, 0, 0.6559], ["O", "4i", 0.1773, 0, 0.4357], ["O", "4i", 0.4516, 0, 0.6565], ["Cl", "4i", 0.3205, 0, 0.9345]], "relaxed_in": "r²SCAN", "starting_structure": "a calculated one from the Open Quantum Materials Database"}, "ground_state": {"method": "r²SCAN", "program": "dft", "energy_above_hull_meV_per_atom": 0, "band_gap_eV": 3.68, "band_gap_with_spin_orbit_eV": 3.64, "magnetic_order": "antiferromagnetic"}, "notes_on_the_results": {"notes": ["The gap with spin–orbit coupling is HSE06's, less the 0.04 eV that the coupling takes from the gap in r²SCAN on this structure."]}, "run_times": {"this_property": ["HSE06 single point with band energies (26 atoms, 18 k-points, bands at 8 k-points, spin-polarised): 68 s on 16 vCPUs (AMD EPYC)."]}}